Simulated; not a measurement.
{"formula": "MgFeAlO4", "space_group": "P4_122", "property": "phonon spectrum", "method": {"name": "harmonic phonons by finite displacements in r²SCAN+U", "program": "The DFT code for the forces and phonopy 4.13 for the interpolation, with our own scripts for the force constants and sums", "known_error": "In our tests of r²SCAN on magnetic insulators, mostly with a U, the highest optical frequency at Γ, without any longitudinal shift, was typically 1% from the measured one and at worst 35% (17 crystals), and the entropy, which lacks the spins' part, up to 22% too low (4)."}, "notes": ["The force constants are from frozen waves at 6 distinct wavevectors, on a superlattice that is at least 11 Å across.", "The LO–TO splitting is from Born charges and ε∞ found by perturbation theory with PBEsol+U, on the crystal as relaxed in PBEsol+U, with a U of 3.5 eV on Fe, so the longitudinal modes and the highest frequency are less sure than the rest.", "The optical frequencies at Γ are without the shift of the longitudinal modes.", "The sums over the modes are given whether or not the crystal survives to each temperature, and leave out anharmonicity, thermal expansion and the spins' part.", "An instability between the calculated wavevectors could be missed, as could a weak one to a uniform strain.", "The Debye temperature is that of a Debye spectrum with the same mean frequency, and can lie far from the usual one, which rests on the sound waves.", "The dispersion's lines are in the reciprocal axes of the conventional cell, and run from Γ up to the wave that doubles the primitive cell. A point with * is interpolated, which is least sure for the lowest branches, and can make a real mode imaginary. At ζ = 0 the longitudinal modes have their shift for that direction.", "The remaining notes are on the crystal's structure and ground state.", "In our tests on oxides, the gap in r²SCAN with a U missed measured ones by 0.5 eV on average, and was about as often too wide as too narrow.", "r²SCAN+U can choose the wrong magnetic order, or give one to a crystal that really has none."], "structure": {"cell": {"a": 5.864, "c": 8.246}, "sites": [["Mg", "4c", 0.2512, 0.2512, 0.375], ["Fe", "4a", 0, 0.2577, 0], ["Al", "4b", 0.5, 0.2581, 0], ["O", "8d", 0.0314, 0.2625, 0.7539], ["O", "8d", 0.2622, 0.4819, 0.9819]], "relaxed_in": "r²SCAN+U (U = 2.5 eV on Fe)", "starting_structure": "a calculated one from the Open Quantum Materials Database"}, "values": {"has_imaginary_modes": false, "highest_frequency_cm-1": 751, "optical_frequencies_at_gamma_cm-1": [148, 155, 155, 167, 167, 181, 221, 238, 238, 240, 259, 259, 261, 269, 277, 292, 292, 293, 296, 304, 304, 315, 318, 318, 330, 332, 340, 340, 351, 351, 372, 375, 388, 390, 390, 394, 401, 403, 403, 406, 406, 411, 418, 430, 434, 453, 453, 468, 468, 472, 492, 494, 494, 517, 517, 526, 529, 529, 545, 549, 570, 586, 586, 586, 589, 589, 591, 605, 609, 618, 623, 624, 624, 626, 626, 652, 652, 686, 712, 718, 718], "highest_longitudinal_frequency_at_gamma_cm-1": 739, "frequencies_at_zone_boundary_cm-1": {"Z": [105, 105, 105, 105, 152, 152, 161, 161, 187, 187, 212, 212, 255, 255, 257, 257, 278, 278, 285, 285, 288, 288, 293, 293, 317, 317, 336, 336, 338, 338, 362, 362, 365, 365, 378, 378, 392, 392, 405, 405, 414, 414, 423, 423, 431, 431, 443, 443, 444, 444, 466, 466, 472, 472, 500, 500, 531, 531, 533, 533, 552, 552, 561, 561, 566, 566, 573, 573, 601, 601, 603, 603, 621, 621, 626, 626, 642, 642, 693, 693, 705, 705, 736, 736], "X": [105, 110, 143, 144, 161, 162, 177, 183, 193, 212, 227, 229, 248, 249, 253, 258, 262, 270, 278, 285, 305, 306, 310, 323, 326, 334, 337, 349, 353, 359, 362, 371, 377, 379, 383, 383, 386, 388, 391, 394, 396, 399, 408, 411, 417, 426, 430, 437, 438, 441, 447, 470, 483, 486, 497, 517, 522, 524, 528, 535, 537, 540, 551, 560, 561, 566, 584, 585, 592, 595, 600, 608, 611, 612, 617, 637, 655, 661, 692, 696, 700, 711, 718, 751], "R": [116, 116, 118, 118, 154, 154, 174, 174, 193, 193, 232, 232, 250, 250, 261, 261, 277, 277, 285, 285, 321, 321, 328, 328, 338, 338, 338, 338, 344, 344, 347, 347, 374, 374, 377, 377, 386, 386, 391, 391, 401, 401, 410, 410, 430, 430, 443, 443, 452, 452, 456, 456, 465, 465, 505, 505, 527, 527, 535, 535, 540, 540, 546, 546, 552, 552, 586, 586, 596, 596, 605, 605, 612, 612, 616, 616, 662, 662, 692, 692, 718, 718, 736, 736], "M": [139, 144, 144, 149, 180, 180, 191, 202, 203, 226, 246, 248, 248, 258, 258, 269, 275, 275, 282, 296, 309, 309, 318, 320, 322, 322, 325, 325, 347, 347, 357, 359, 364, 366, 381, 381, 400, 402, 403, 403, 409, 409, 410, 421, 423, 423, 431, 435, 436, 447, 464, 464, 472, 474, 479, 479, 507, 507, 515, 532, 574, 579, 579, 586, 586, 587, 587, 590, 600, 604, 604, 605, 607, 612, 612, 613, 652, 656, 659, 659, 706, 717, 717, 731], "A": [155, 155, 160, 160, 175, 175, 194, 194, 206, 206, 215, 215, 252, 252, 261, 261, 282, 282, 296, 296, 311, 311, 334, 334, 340, 340, 344, 344, 350, 350, 362, 362, 373, 373, 374, 374, 380, 380, 384, 384, 391, 391, 412, 412, 420, 420, 428, 428, 456, 456, 464, 464, 476, 476, 490, 490, 512, 512, 532, 532, 558, 558, 572, 572, 580, 580, 583, 583, 597, 597, 598, 598, 606, 606, 625, 625, 653, 653, 683, 683, 710, 710, 724, 724]}, "dispersion_cm-1": {"(ζ, 0, 0)": {"ζ = 0": [0, 0, 0, 148, 155, 155, 167, 167, 181, 221, 238, 239, 240, 259, 260, 261, 269, 277, 292, 293, 293, 296, 304, 304, 315, 318, 319, 330, 332, 339, 340, 351, 357, 372, 375, 388, 390, 394, 400, 401, 403, 406, 406, 411, 418, 430, 431, 434, 453, 464, 468, 472, 488, 492, 494, 514, 517, 526, 529, 529, 545, 548, 549, 570, 586, 586, 589, 589, 591, 605, 609, 618, 620, 623, 624, 624, 626, 644, 652, 686, 709, 712, 718, 739], "ζ = 1/4*": [54, 78, 124, 144, 157, 162, 171, 181, 185, 207, 222, 230, 242, 250, 260, 263, 273, 275, 278, 283, 294, 304, 312, 324, 329, 331, 331, 335, 344, 348, 354, 358, 363, 367, 377, 378, 389, 390, 393, 396, 400, 406, 410, 414, 418, 429, 431, 435, 454, 455, 462, 468, 478, 483, 504, 510, 514, 528, 534, 535, 542, 545, 552, 556, 572, 577, 581, 591, 593, 598, 605, 611, 616, 618, 622, 633, 644, 653, 673, 689, 711, 711, 714, 745], "ζ = 1/2": [105, 110, 143, 144, 161, 162, 177, 183, 193, 212, 227, 229, 248, 249, 253, 258, 262, 270, 278, 285, 305, 306, 310, 323, 326, 334, 337, 349, 353, 359, 362, 371, 377, 379, 383, 383, 386, 388, 391, 394, 396, 399, 408, 411, 417, 426, 430, 437, 438, 441, 447, 470, 483, 486, 497, 517, 522, 524, 528, 535, 537, 540, 551, 560, 561, 566, 584, 585, 592, 595, 600, 608, 611, 612, 617, 637, 655, 661, 692, 696, 700, 711, 718, 751]}, "(ζ, ζ, 0)": {"ζ = 0": [0, 0, 0, 148, 155, 155, 167, 167, 181, 221, 238, 239, 240, 259, 260, 261, 269, 277, 292, 293, 293, 296, 304, 304, 315, 318, 319, 330, 332, 339, 340, 351, 357, 372, 375, 388, 390, 394, 400, 401, 403, 406, 406, 411, 418, 430, 431, 434, 453, 464, 468, 472, 488, 492, 494, 514, 517, 526, 529, 529, 545, 548, 549, 570, 586, 586, 589, 589, 591, 605, 609, 618, 620, 623, 624, 624, 626, 644, 652, 686, 709, 712, 718, 739], "ζ = 1/4*": [104, 104, 154, 156, 164, 165, 171, 182, 193, 202, 215, 234, 243, 243, 261, 272, 275, 276, 278, 288, 290, 302, 303, 327, 328, 336, 340, 341, 344, 355, 359, 365, 366, 371, 372, 374, 382, 391, 393, 402, 403, 408, 408, 416, 424, 431, 435, 438, 444, 451, 456, 467, 474, 489, 491, 502, 509, 512, 532, 541, 551, 552, 557, 564, 569, 578, 578, 586, 594, 597, 601, 604, 618, 625, 627, 629, 647, 661, 667, 694, 700, 711, 717, 738], "ζ = 1/2": [139, 144, 144, 149, 180, 180, 191, 202, 203, 226, 246, 248, 248, 258, 258, 269, 275, 275, 282, 296, 309, 309, 318, 320, 322, 322, 325, 325, 347, 347, 357, 359, 364, 366, 381, 381, 400, 402, 403, 403, 409, 409, 410, 421, 423, 423, 431, 435, 436, 447, 464, 464, 472, 474, 479, 479, 507, 507, 515, 532, 574, 579, 579, 586, 586, 587, 587, 590, 600, 604, 604, 605, 607, 612, 612, 613, 652, 656, 659, 659, 706, 717, 717, 731]}, "(0, 0, ζ)": {"ζ = 0": [0, 0, 0, 148, 155, 155, 167, 167, 181, 221, 238, 238, 242, 259, 259, 261, 269, 278, 292, 292, 293, 296, 304, 304, 318, 318, 322, 332, 336, 339, 339, 351, 351, 372, 375, 388, 390, 390, 401, 403, 403, 406, 406, 411, 418, 430, 434, 439, 453, 453, 468, 468, 492, 494, 494, 517, 517, 526, 529, 529, 545, 549, 557, 570, 586, 586, 586, 589, 589, 591, 605, 618, 623, 624, 624, 626, 626, 652, 652, 686, 712, 718, 718, 728], "ζ = 1/4*": [55, 56, 80, 138, 142, 157, 164, 171, 181, 213, 225, 227, 247, 256, 258, 263, 274, 274, 278, 286, 293, 295, 298, 304, 315, 319, 332, 334, 335, 336, 354, 355, 364, 369, 375, 388, 390, 391, 397, 405, 409, 410, 412, 419, 420, 435, 442, 442, 443, 450, 456, 477, 482, 484, 492, 511, 519, 523, 542, 542, 543, 546, 558, 562, 575, 576, 577, 584, 594, 596, 612, 613, 616, 622, 624, 626, 632, 641, 686, 687, 704, 710, 730, 733], "ζ = 1/2": [105, 105, 105, 105, 152, 152, 161, 161, 187, 187, 212, 212, 255, 255, 257, 257, 278, 278, 285, 285, 288, 288, 293, 293, 317, 317, 336, 336, 338, 338, 362, 362, 365, 365, 378, 378, 392, 392, 405, 405, 414, 414, 423, 423, 431, 431, 443, 443, 444, 444, 466, 466, 472, 472, 500, 500, 531, 531, 533, 533, 552, 552, 561, 561, 566, 566, 573, 573, 601, 601, 603, 603, 621, 621, 626, 626, 642, 642, 693, 693, 705, 705, 736, 736]}}, "density_of_states": {"bin_width_cm-1": 40, "percent_of_modes": [0, 0, 1, 4, 5, 3, 7, 6, 9, 10, 9, 7, 4, 8, 8, 7, 3, 5, 2]}, "mean_frequency_cm-1": 421, "mean_frequency_by_element_cm-1": {"Mg": 356, "Fe": 260, "Al": 413, "O": 480}, "debye_temperature_of_the_mean_frequency_K": 809, "widest_gap_cm-1": 0, "zero_point_energy_meV_per_atom": 78.4, "vibrational_free_energy_meV_per_atom": {"50 K": 78, "100 K": 78, "200 K": 73, "298 K": 62, "600 K": -5, "1000 K": -149}, "vibrational_entropy_J_per_K_mol_atoms": {"50 K": 0.3, "100 K": 1.9, "200 K": 7.7, "298 K": 13.8, "600 K": 28.1, "1000 K": 40.1}, "isochoric_heat_capacity_J_per_K_mol_atoms": {"50 K": 0.9, "100 K": 4.5, "200 K": 12.7, "298 K": 17.6, "600 K": 22.7, "1000 K": 24.1}, "isochoric_specific_heat_at_298_K_J_per_g_K": 0.722, "mean_on_site_force_constant_N_per_m": {"Mg": 207, "Fe": 275, "Al": 306, "O": 238}, "rms_displacement_along_one_axis_at_298_K_Å": {"Mg": 0.067, "Fe": 0.063, "Al": 0.06, "O": 0.066}, "rms_displacement_along_one_axis_at_0_K_Å": {"Mg": 0.048, "Fe": 0.038, "Al": 0.043, "O": 0.05}, "rms_displacement_by_axis_at_298_K_Å": {"Mg": {"c": 0.068, "perpendicular to c": 0.067}, "Fe": {"c": 0.063, "perpendicular to c": 0.062}, "Al": {"c": 0.06, "perpendicular to c": 0.06}, "O": {"c": 0.066, "perpendicular to c": 0.066}}}, "measured": ["Measured on MgFeAlO4 (spinel, Fd-3m): Debye temperature 500 K."], "ground_state": {"method": "r²SCAN+U", "program": "dft", "energy_above_hull_meV_per_atom": 26, "magnetic_order": "antiferromagnetic"}, "notes_on_the_results": {"notes": ["The zone's boundary is listed only where a wave doubles the cell. The softest mode there has 41% of its kinetic energy on Fe, 33% on O, 13% on Al and 12% on Mg, and moves the atoms mostly perpendicular to c. Fe moves furthest.", "The spectrum has no gap wider than 6 cm⁻¹.", "The forces are those of its calculated antiferromagnetic order at 0 K."]}, "run_times": {"this_property": ["r²SCAN+U single point, 101 runs (spin-polarised): from 37 s (56 atoms, 64 k-points) to 5.7 min (112 atoms, 32 k-points) on 16 vCPUs, summing to 3.0 h.", "PBEsol+U single point (56 atoms, 3×3×3 k-mesh, spin-polarised): 34 s on 4 vCPUs (AMD EPYC).", "PBEsol+U single point (56 atoms, 5×5×5 k-mesh, spin-polarised): 27 s on 16 vCPUs (AMD EPYC).", "PBEsol+U relaxation (56 atoms, 3×3×3 k-mesh, spin-polarised, 5 steps): 22 s on 16 vCPUs (AMD EPYC).", "PBEsol+U single point with band energies, 3 runs (56 atoms, 5×5×5 k-mesh, spin-polarised): from 72 s (bands at 47 k-points) to 84 s (bands at 52 k-points) on 16 vCPUs (AMD EPYC), summing to 3.8 min.", "PBEsol+U DFPT permittivity and Born charges with their ground state (56 atoms, 36 k-points, further k-points of its own for the field's response, spin-polarised): 89 s on 16 vCPUs (AMD EPYC).", "phonopy, phonon spectrum and thermal properties from given force constants (28 atoms): 4 s on 4 vCPUs (AMD EPYC).", "phonopy, phonon density of states from given force constants (28 atoms): 2 s on 4 vCPUs (AMD EPYC).", "phonopy, phonon dispersion from given force constants (28 atoms): 2 s on 4 vCPUs (AMD EPYC).", "Together these used 49 vCPU-hours."]}}